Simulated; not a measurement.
{"formula": "IrCuZn3", "space_group": "C2/m", "property": "Bader charges", "method": {"name": "r²SCAN, with Bader's analysis of the density", "program": "our DFT code", "known_error": "In our tests on over 100 crystals, our DFT code's and VASP's mean charges of an element differed by 0.01 e in the median, and by about 0.3 e at most, in perchlorates, where our DFT code's match a calculation with all the electrons."}, "notes": ["Sites are numbered by element in the order of the structure's list, and are given only where an element's atoms differ by 0.05 e or more.", "A Bader charge is not an oxidation state: in a salt it's usually smaller, and in an alloy it also counts how the atoms share the space.", "Our own script averages the atoms' charges, and gives any maximum of the density on a bond between two like atoms of a non-metal or metalloid to those atoms.", "Electrons between the atoms, as in an electride, count as an atom's unless the density has a maximum there.", "The values leave out spin–orbit coupling."], "structure": {"cell": {"a": 12.38, "b": 4.249, "c": 5.155, "beta": 101.02}, "sites": [["Ir", "4i", 0.1896, 0, 0.1355], ["Cu", "4i", 0.4033, 0, 0.5801], ["Zn", "4i", 0.0024, 0, 0.7503], ["Zn", "4i", 0.205, 0, 0.6387], ["Zn", "4i", 0.3948, 0, 0.0835]], "relaxed_in": "r²SCAN", "starting_structure": "a calculated one from the Alexandria database"}, "values": {"mean_charges_e": {"Ir": -0.97, "Cu": -0.06, "Zn": 0.34}, "charges_of_unlike_sites_e": {"Zn1": 0.25, "Zn2": 0.44, "Zn3": 0.35}, "mean_basin_volumes_Å3": {"Ir": 19.1, "Cu": 12.7, "Zn": 11.6}}, "ground_state": {"method": "r²SCAN", "program": "our DFT code", "energy_above_hull_meV_per_atom": 69, "magnetic_order": "none"}, "run_times": {"this_property": ["Our DFT code, r²SCAN single point with Bader charges (10 atoms, 720 k-points): 37 s on 16 vCPUs (Intel Xeon)."]}}